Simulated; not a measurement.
{"property": "core-level binding energies and their shifts (XPS)", "surface": "β-Si₃N₄(0001) with 6.0 OH and 6.0 NH per nm²", "species": "AlEt3 (triethylaluminium), adsorbed whole. Its Al is bonded to 1 O of the surface.", "structure_from": "r²SCAN+rVV10 in our DFT code relaxed it, after a search with a learned potential. It's the lowest structure found in which the adsorbate stays whole, and its reactions, which may lead lower, weren't searched for. In that functional it lies at -1.28 eV from the clean slab and the free adsorbate.", "series": ["Core levels after adsorption of compounds of Al on β-Si₃N₄(0001) with 6.0 OH and 6.0 NH per nm², changing the ligands", "Core levels after adsorption of AlEt3 on β-Si₃N₄(0001), changing how the surface is ended"], "slab": "The slab was cut from the bulk crystal, with five atomic planes. Its lowest layers are held at the bulk's places, and their cut bonds are capped with H. Its top was annealed with the learned potential PET-MAD-S 1.6, and r²SCAN+rVV10 then chose among several forms. Here its cell has 45 Si, 60 N, 51 H, 9 O, Al and 6 C in all, on 1.50 nm², which makes 0.67 of the added species per nm². The crystal's own narrow channels run straight through the slab, to its held back. Its lowest empty level lies at its back. The clean face is metastable, as a rearranged form of a slab of 150 atoms lies about 5.2 eV lower in r²SCAN+rVV10.", "definition": "A binding energy is the energy that takes one electron out of that atom's core shell, with the other electrons relaxed and the nuclei held, as in the main line of an X-ray photoelectron spectrum (XPS). It counts from the clean face's vacuum level, with the substrate's own lines held where they are on the clean face, as spectra are aligned in practice. A measured spectrum counts from the sample's Fermi level, and so lies several eV lower, so it's the distances between the lines here, the substrate's included, that compare with one. A shift is this line less the other, so that a positive one is a higher binding energy. Its initial-state part is the change in the depth of the shell's Kohn–Sham level without a hole, and its final-state part is the rest, which is negative where the hole is better screened. Satellites, multiplets and vibrations are left out.", "method": "Plane-wave PAW DFT in VASP 6.6.1, in r²SCAN, HSE06 and PBEsol, all on that one structure, with a cutoff of 450 eV, real-space projectors, Gaussian smearing of 0.05 eV, the Γ point, and the Coulomb kernel cut off across the vacuum. The PAW files are Si_GW, N_GW, H, O, Al_GW and C. Each energy is the difference of two self-consistent total energies, with and without the hole (ΔSCF). The hole is spherical and has no spin, and the rest of the core is frozen. The runs have no spin. The electron leaves the slab. Our own classical correction turns the thin slab, with a hole in every cell, into a thick solid with one hole. It treats the hole as a charge in a layered dielectric (after Komsa and Pasquarello, Phys. Rev. Lett. 110, 095505, 2013), whose permittivity is the slab's own answer to a field in r²SCAN. With a hole the bands' fillings are held, with few or no empty bands, so VASP's warnings of too few bands and of their order are expected. The energy is minimised until a step gains under 3 meV, or for at most 16 steps (twice, if those still gain over 30), in PBEsol from the ground state's orbitals, and then in each other functional from the last one's. That aims at the state which grows out of the ground state, though where the hole pulls an empty level down, electrons can drift into it. Charges are Bader's, from critic2, and count the hole's own. They're only a rough guide to a shift, since a hole makes its atom's basin swell, and the border between two atoms of one element moves easily. So a species' gain of Bader electrons overstates what the hole draws from the slab, most of all where its atom is bonded to the surface. A bond here is a distance within about 0.4 Å of the sum of two covalent radii.", "scale": "The calculation gives only differences, so each functional is made to match one measured line of each element, which no shift depends on: Al 2p3/2 at 72.7 eV from the Fermi level in aluminium (as given by Preobrajenski et al., 2021), with HSE06 made to match r²SCAN on AlCl3 gas instead; C 1s at 290.84 eV in CH4 gas (as given by Wang and Chong, 2025); O 1s at 539.9 eV in H2O gas (as given by Ozaki et al., 2016); N 1s at 405.52 eV in NH3 gas (as given by Jana and Herbert, 2023); Si 2p3/2 at 107.1 eV in SiH4 gas (our estimate from the 107.3 eV that Ozaki et al., 2016 give for Si 2p, which we take for the doublet's centre). ", "known_errors": "Our lab check was on OH, water and small molecules on oxides, half of them on TiO₂. r²SCAN missed 14 measured shifts between two lines of one element in one sample by 0.30 eV on average, or 11% of their mean size (HSE06 by 0.31 eV and PBEsol by 0.29 eV), and by 1.1 at most, and had the right sign in 14 of the 14 of 0.2 eV or more. It missed 4 distances between lines of unlike elements by 0.34 eV on average, or 0.16% (HSE06 by 0.26 eV and PBEsol by 0.53 eV), and by 0.5 at most. That met our own marks. It had no case like this one, with such a species on this sort of substrate, so these values' errors may be larger. The scale of Al is set in a metallic crystal, and carries over to other materials less well. On such scales r²SCAN's binding energies of gases were off from measurements by -0.1 to +0.1 eV for Sn, -1.2 to -0.3 eV for Ti, -1.1 to -0.3 eV for Cr, +0.3 to +0.4 eV for Fe and +0.2 to +0.9 eV for Co (at most 0.3%), and no other element was tested. A distance between such a line and another element's has that error too, and shifts between like compounds should be surer. On the molecules by which we chose the PAW files, r²SCAN's shifts differed on average from those of all-electron PySCF, whose whole core relaxes, by 0.15 eV for Al (6%; 6 molecules; 0.09 eV in the final-state part alone), 0.05 eV for C (1%; 10 molecules; 0.03 eV in the final-state part alone), 0.03 eV for O (2%; 8 molecules; 0.05 eV in the final-state part alone), 0.04 eV for N (1%; 8 molecules; 0.02 eV in the final-state part alone) and 0.18 eV for Si (7%; 6 molecules; 0.11 eV in the final-state part alone). In tests on a few insulators and semiconductors, a line moved by 0.03 eV on average and 0.16 at most with the holes twice as far apart, at the same coverage (21 holes, in PBEsol); by 0.03 eV on average and 0.10 at most with a thicker slab (9 holes, in PBEsol); by 0.01 eV on average and 0.08 at most with a finer k-mesh (15 holes, in PBEsol); by 0.03 eV on average and 0.13 at most with a cutoff of 600 eV and exact projectors (9 holes, in r²SCAN). Between our thin slabs of one compound, the distance of the substrate's own lines from each other varies by up to about 0.4 eV (0.7 in SrTiO₃). No shift of a surface species from a free molecule was checked against measurements, and such a one also has the error of the face's vacuum level. The lines are for this coverage, and include the field of the species in the other cells. In three PBEsol tests outside metals, a quarter of the coverage moved a line by 0.14 to 0.37 eV, or 14 to 27% of the species' change to the vacuum level. A line also depends on its structure: bonds 0.02 Å shorter moved one molecule's Hf 4f by 0.22 eV.", "substrate": {"about": "Its own lines are of a hole on one atom near the clean slab's middle, which is only 4 Å under its outermost atoms, moved by their initial-state shifts to the mean of that element's atoms there.", "binding_energy_eV": {"Si 2p3/2": {"r²SCAN": 107.09, "HSE06": 107.14, "PBEsol": 106.93}, "N 1s": {"r²SCAN": 402.82, "HSE06": 402.9, "PBEsol": 402.92}}, "standard_deviation_of_those_atoms'_levels_in_r²SCAN_eV": {"Si": 0.03, "N": 0.1}, "electronic_permittivity_in_the_slab's_middle_in_r²SCAN": 4.0, "change_of_the_vacuum_level_from_the_clean_face's_in_r²SCAN_eV": 0.11}, "lines": [{"line": "Al 2p3/2", "atom": "Al1", "which_is": "Al in AlEt3, bonded to 3 C, and to O of the surface", "atoms_like_it_with_itself": 1, "bond_lengths_ang": {"C": [1.97, 1.98, 2.0], "surface O": [1.98]}, "height_over_the_clean_face's_outermost_heavy_atom_ang": 1.9, "binding_energy_eV": {"r²SCAN": 77.51, "HSE06": 77.44, "PBEsol": 77.43}, "shifts": [{"from": "free AlEt3's Al bonded to 3 C", "eV": {"r²SCAN": -1.4, "HSE06": -1.43, "PBEsol": -1.44}, "initial-state_part_in_r²SCAN_eV": -0.37, "final-state_part_in_r²SCAN_eV": -1.03}], "in_r²SCAN": {"bader_charge_without_and_with_the_hole_e": [2.3, 2.37], "species'_gain_of_bader_electrons_with_the_hole": 0.13, "correction_for_the_hole's_images_already_included_eV": 2.41}}, {"line": "C 1s", "atom": "C2", "which_is": "C in AlEt3, bonded to 2 H, C and Al", "atoms_like_it_with_itself": 2, "bond_lengths_ang": {"H": [1.1, 1.1], "C": [1.54], "Al": [1.97]}, "height_over_the_clean_face's_outermost_heavy_atom_ang": 2.4, "binding_energy_eV": {"r²SCAN": 288.18, "HSE06": 288.21, "PBEsol": 288.28}, "shifts": [{"from": "free AlEt3's C bonded to 2 H, C and Al", "eV": {"r²SCAN": -1.19, "HSE06": -1.19, "PBEsol": -1.19}, "initial-state_part_in_r²SCAN_eV": -0.33, "final-state_part_in_r²SCAN_eV": -0.86}], "in_r²SCAN": {"bader_charge_without_and_with_the_hole_e": [-0.62, -1.3], "species'_gain_of_bader_electrons_with_the_hole": 0.07, "range_of_the_like_atoms'_initial-state_shifts_from_this_one_eV": [0.0, 0.18], "correction_for_the_hole's_images_already_included_eV": 2.47}}, {"line": "C 1s", "atom": "C3", "which_is": "C in AlEt3, bonded to 2 H, C and Al", "atoms_like_it_with_itself": 1, "bond_lengths_ang": {"H": [1.1, 1.1], "C": [1.53], "Al": [2.0]}, "height_over_the_clean_face's_outermost_heavy_atom_ang": 2.2, "binding_energy_eV": {"r²SCAN": 288.63, "HSE06": 288.66, "PBEsol": 288.74}, "shifts": [{"from": "free AlEt3's C bonded to 2 H, C and Al", "eV": {"r²SCAN": -0.74, "HSE06": -0.74, "PBEsol": -0.74}, "initial-state_part_in_r²SCAN_eV": 0.21, "final-state_part_in_r²SCAN_eV": -0.95}], "in_r²SCAN": {"bader_charge_without_and_with_the_hole_e": [-0.52, -1.27], "species'_gain_of_bader_electrons_with_the_hole": 0.08, "correction_for_the_hole's_images_already_included_eV": 2.44}}, {"line": "C 1s", "atom": "C4", "which_is": "C in AlEt3, bonded to 3 H and C", "atoms_like_it_with_itself": 1, "bond_lengths_ang": {"H": [1.09, 1.09, 1.09], "C": [1.54]}, "height_over_the_clean_face's_outermost_heavy_atom_ang": 2.7, "binding_energy_eV": {"r²SCAN": 289.17, "HSE06": 289.18, "PBEsol": 289.18}, "shifts": [{"from": "free AlEt3's C bonded to 3 H and C", "eV": {"r²SCAN": -1.17, "HSE06": -1.17, "PBEsol": -1.19}, "initial-state_part_in_r²SCAN_eV": -0.28, "final-state_part_in_r²SCAN_eV": -0.89}], "in_r²SCAN": {"bader_charge_without_and_with_the_hole_e": [0.05, -1.06], "species'_gain_of_bader_electrons_with_the_hole": 0.05, "correction_for_the_hole's_images_already_included_eV": 2.49}}, {"line": "C 1s", "atom": "C5", "which_is": "C in AlEt3, bonded to 3 H and C", "atoms_like_it_with_itself": 2, "bond_lengths_ang": {"H": [1.09, 1.09, 1.09], "C": [1.53]}, "height_over_the_clean_face's_outermost_heavy_atom_ang": 3.7, "binding_energy_eV": {"r²SCAN": 289.73, "HSE06": 289.73, "PBEsol": 289.74}, "shifts": [{"from": "free AlEt3's C bonded to 3 H and C", "eV": {"r²SCAN": -0.62, "HSE06": -0.62, "PBEsol": -0.63}, "initial-state_part_in_r²SCAN_eV": 0.14, "final-state_part_in_r²SCAN_eV": -0.76}], "in_r²SCAN": {"bader_charge_without_and_with_the_hole_e": [0.03, -1.06], "species'_gain_of_bader_electrons_with_the_hole": 0.06, "range_of_the_like_atoms'_initial-state_shifts_from_this_one_eV": [0.0, 0.12], "correction_for_the_hole's_images_already_included_eV": 2.62}}, {"line": "O 1s", "atom": "O6", "which_is": "surface O bonded to H and Si, and to Al of the species", "atoms_like_it_with_itself": 1, "bond_lengths_ang": {"H": [1.01], "Si": [1.66], "species Al": [1.98]}, "hydrogen_bonds": ["donated to N, 1.67 Å from the H"], "height_over_the_clean_face's_outermost_heavy_atom_ang": -0.1, "binding_energy_eV": {"r²SCAN": 538.37, "HSE06": 538.34, "PBEsol": 538.29}, "in_r²SCAN": {"bader_charge_without_and_with_the_hole_e": [-1.56, -0.94], "correction_for_the_hole's_images_already_included_eV": 2.15}}], "agreement_of_the_functionals": {"shifts_whose_sign_they_agree_on": 5, "shifts_whose_sign_they_disagree_on": 0, "their_mean_span": "0.02 eV, or 2% of the shifts' mean size"}, "clean_face's_top_atoms'_binding_energies_in_r²SCAN_eV": ["O bonded to H and Si, 0.0 Å deep: 537.84"], "structure": {"about": "In Å, with z along the outward normal. The atoms with lines are numbered, and the rest of the species and the slab's nearest atoms follow.", "cell_ang": [[13.158, 0.0, 0.0], [-6.579, 11.395, 0.0], [0.0, 0.0, 23.0]], "atoms": ["Al1 0.00 0.00 0.00", "C2 1.91 0.13 0.49", "C3 -1.13 1.63 0.27", "C4 2.59 -1.21 0.77", "C5 -1.40 1.94 1.75", "O6 -0.08 0.02 -1.98", "H -2.03 2.82 1.90", "H -1.90 1.10 2.24", "H -0.47 2.11 2.29", "H -0.63 2.49 -0.20", "H -2.09 1.46 -0.24", "H 2.53 -1.88 -0.10", "H 3.64 -1.11 1.03", "H 2.09 -1.74 1.59", "H 1.98 0.76 1.39", "H 2.49 0.68 -0.27", "C -2.43 -1.61 -0.14", "C -0.97 -1.69 0.34", "H -2.97 -0.79 0.34", "H -2.47 -1.41 -1.22", "H -3.00 -2.53 0.02", "H -0.45 -2.54 -0.12", "H -0.97 -1.93 1.41", "H -0.88 0.55 -2.29", "Si 0.99 -0.08 -3.25", "H -2.15 3.07 -1.15", "H -3.85 -2.60 -2.59", "H -2.75 0.37 -2.64", "H -0.73 -2.22 -2.55", "H 2.76 1.22 -2.60", "H -1.52 -3.95 -1.84", "H -4.89 -1.00 -1.94", "O 4.18 -0.37 -1.92", "O -2.44 -4.21 -1.89", "N -2.19 0.98 -3.23", "O -2.44 3.51 -1.96", "N 0.02 -0.02 -4.68", "O -4.71 -0.05 -1.92", "N 1.99 -1.45 -3.06", "N 2.00 1.28 -3.28", "O 1.85 -3.87 -1.91", "H 1.63 2.82 -1.89", "N -0.36 -2.83 -3.28", "Si -1.71 0.13 -4.68", "N -4.60 -2.53 -3.27", "H 5.10 -0.06 -2.01", "H 3.94 -3.44 -2.58"]}, "run_times": ["the ground state of a slab in VASP, in PBEsol and then r²SCAN and then HSE06, with its answer to a field (172 atoms): 1,882 s on 16 vCPUs (AMD EPYC).", "a core hole of a slab in VASP, in PBEsol and then r²SCAN and then HSE06, 6 runs (172 atoms): 668 to 1,507 s each on 16 vCPUs (AMD EPYC, Intel Xeon)."]}